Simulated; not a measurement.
{"formula": "Cu6Zn8Al", "space_group": "R-3", "property": "orbital make-up of the electronic states", "method": {"name": "r²SCAN, with Löwdin's projections of the states", "program": "our DFT code", "known_error": "In our tests on 61 crystals, our DFT code and VASP agreed within 0.05 eV on a centre and 1 point on a share nine times in ten, but another choice of orbitals often changes a share by 10 to 60% of itself, and typically moves a centre by 0.1 eV, or by 0.3 for an early metal's d and 0.7 for a metal's p."}, "notes": ["Our DFT code projects the states on free atoms' orbitals, made orthogonal by Löwdin's method, and our own script averages over energy, so counts and shares are approximate.", "A shell's centre is the mean energy of the middle 80% of its filled states, over all its element's atoms, and its marks are the means around their 10% and 90% points. Its count includes its share of the bonds, so a formally empty shell has one too.", "In our tests against measurement (in arXiv:1505.05245 and arXiv:2007.11150), r²SCAN put the d states of Zn and Cd 1.6 to 3.2 eV too high.", "Energies are from the Fermi level, and states are counted down to −12 eV, or −17 for Zn 3d and Al 3p. A shell may have gaps between its marks, so its centre is a mean and needn't be a level. Weight in a distant band can pull a mark far out, and the centre too.", "Densities of states are of both spins, and are converged to about 5%, except beside narrow peaks and in dips. Those at the Fermi level are averaged over about 0.1 eV, so beside a steep edge they take in its tail."], "caution": "Some of these results are doubtful; see the notes after them.", "values": {"filled_shells": {"Cu 3d": {"electrons_per_atom": 9.8, "centre_eV": -3.48, "lower_mark_eV": -4.6, "upper_mark_eV": -2.7}, "Zn 3d": {"electrons_per_atom": 10.0, "centre_eV": -7.35, "lower_mark_eV": -7.8, "upper_mark_eV": -6.8}, "Al 3p": {"electrons_per_atom": 3.0, "centre_eV": -3.72, "lower_mark_eV": -7.7, "upper_mark_eV": -0.5}}, "states_at_the_fermi_level_per_eV_per_atom": 0.32, "mean_states_per_eV_per_atom_in_ranges_from_the_fermi_level": {"−1.5 to 0 eV": 0.34, "−0.3 to 0 eV": 0.35, "0 to 0.3 eV": 0.28, "0 to 1.5 eV": 0.21}, "shares_at_the_fermi_level_percent": {"Al 3p": 11, "Cu 3d": 9, "Zn 3d": 1, "the rest": 78}, "states_at_the_fermi_level_per_eV_per_atom_of_its_element": {"Cu 3d": 0.072, "Zn 3d": 0.008, "Al 3p": 0.54}}, "structure": {"cell": {"a": 7.037, "c": 14.854}, "sites": [["Cu", "18f", 0, 0.3319, 0.3789], ["Zn", "6c", 0, 0, 0.3306], ["Zn", "18f", 0.0006, 0.6656, 0.7886], ["Al", "3a", 0, 0, 0]], "relaxed_in": "r²SCAN", "starting_structure": "a calculated one from the Alexandria database"}, "ground_state": {"method": "r²SCAN", "program": "our DFT code", "energy_above_hull_meV_per_atom": 75, "magnetic_order": "none"}, "notes_on_the_results": {"notes": ["Within 1.5 eV of the Fermi level the density of states, per eV and atom and averaged over about 0.1 eV, is highest (0.36) at −1.30 eV. Within 1.5 eV of the Fermi level it is lowest (0.15) at the upper end of that range.", "The rest of the states lies in shells that aren't named, such as most elements' outer s, or in no orbital, as between the atoms. At the Fermi level it is so large that the named shells are a poor description. Most metals' empty p shells aren't projected on, so their neighbours' counts and shares take in part of that weight."]}, "run_times": {"this_property": ["Our DFT code, r²SCAN single point with density of states (15 atoms, 7×7×7 k-mesh, 12×12×12 k-mesh for the density of states): 69 s on 16 vCPUs (Intel Xeon)."]}}